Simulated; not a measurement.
{"formula": "RhPdAuSn", "space_group": "Pmmm", "property": "orbital make-up of the electronic states", "method": {"name": "r²SCAN, with Löwdin's projections of the states", "program": "our DFT code", "known_error": "In our tests on 61 crystals, our DFT code and VASP agreed within 0.05 eV on a centre and 1 point on a share nine times in ten, but another choice of orbitals often changes a share by 10 to 60% of itself, and typically moves a centre by 0.1 eV, or by 0.3 for an early metal's d and 0.7 for a metal's p."}, "notes": ["Our DFT code projects the states on free atoms' orbitals, made orthogonal by Löwdin's method, and our own script averages over energy, so counts and shares are approximate.", "A shell's centre is the mean energy of the middle 80% of its filled states, over all its element's atoms, and its marks are the means around their 10% and 90% points. Its count includes its share of the bonds, so a formally empty shell has one too.", "Energies are from the Fermi level, and states are counted down to −12 eV, or −17 for Sn 5s and Sn 5p. A shell may have gaps between its marks, so its centre is a mean and needn't be a level. Weight in a distant band can pull a mark far out, and the centre too.", "Densities of states are of both spins, and are converged to about 5%, except beside narrow peaks and in dips. Those at the Fermi level are averaged over about 0.1 eV, so beside a steep edge they take in its tail.", "The rest of the states lies in shells that aren't named, such as most elements' outer s, or in no orbital, as between the atoms. Most metals' empty p shells aren't projected on, so their neighbours' counts and shares take in part of that weight.", "These states are calculated without spin–orbit coupling, which would split Au 5d and Sn 5p."], "structure": {"cell": {"a": 3.798, "b": 4.071, "c": 4.241}, "sites": [["Rh", "1a", 0, 0, 0], ["Pd", "1g", 0, 0.5, 0.5], ["Au", "1d", 0.5, 0, 0.5], ["Sn", "1f", 0.5, 0.5, 0]], "relaxed_in": "r²SCAN", "starting_structure": "a calculated one from the Alexandria database"}, "values": {"filled_shells": {"Rh 4d": {"electrons_per_atom": 8.5, "centre_eV": -1.98, "lower_mark_eV": -4.8, "upper_mark_eV": -0.6}, "Pd 4d": {"electrons_per_atom": 9.4, "centre_eV": -2.91, "lower_mark_eV": -5.3, "upper_mark_eV": -1.2}, "Au 5d": {"electrons_per_atom": 9.6, "centre_eV": -4.7, "lower_mark_eV": -5.9, "upper_mark_eV": -2.1}, "Sn 5s": {"electrons_per_atom": 1.4, "centre_eV": -7.84, "lower_mark_eV": -9.9, "upper_mark_eV": -1.4}, "Sn 5p": {"electrons_per_atom": 2.5, "centre_eV": -4.48, "lower_mark_eV": -6.7, "upper_mark_eV": -1.6}}, "states_at_the_fermi_level_per_eV_per_atom": 0.3, "mean_states_per_eV_per_atom_in_ranges_from_the_fermi_level": {"−1.5 to 0 eV": 1.04, "−0.3 to 0 eV": 0.47, "0 to 0.3 eV": 0.16, "0 to 1.5 eV": 0.37}, "shares_at_the_fermi_level_percent": {"Rh 4d": 55, "Pd 4d": 17, "Au 5d": 9, "Sn 5p": 7, "Sn 5s": 3, "the rest": 9}, "states_at_the_fermi_level_per_eV_per_atom_of_its_element": {"Rh 4d": 0.66, "Pd 4d": 0.2, "Au 5d": 0.11, "Sn 5s": 0.04, "Sn 5p": 0.088}}, "ground_state": {"method": "r²SCAN", "program": "our DFT code", "energy_above_hull_meV_per_atom": 47, "magnetic_order": "none"}, "notes_on_the_results": {"notes": ["Within 1.5 eV of the Fermi level the density of states, per eV and atom and averaged over about 0.1 eV, is highest (1.57) at −1.30 eV. Within 1.5 eV of the Fermi level it is lowest (0.13) at +0.20 eV."]}, "run_times": {"this_property": ["Our DFT code, r²SCAN single point with density of states (4 atoms, 9×9×9 k-mesh, 4,352-point k-mesh for the density of states): 41 s on 4 vCPUs (AMD EPYC)."]}}